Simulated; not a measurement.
{"formula": "Mg6Sn2Si", "space_group": "Immm", "property": "relaxed structure and formation energy", "method": {"name": "r²SCAN", "program": "dft", "known_error": "On alloys and other crystals with few anions or none in our tests, it missed measured formation enthalpies by 0.05 eV per atom and volumes by 1.5% on average. Its competing phases and elements may have used one too. Put on one zero, their energies agreed within 0.13 meV per atom in nine of ten, but about one magnetic run in fifty ended in another state."}, "notes": ["A learned potential took the relaxation's first steps, and DFT finished it. No distortion of lower symmetry was looked for, except any that an order of spins or orbitals brings, so the crystal may be unstable against one.", "The values with spin–orbit coupling rest on a further run, with no atom moved. All the others leave it out.", "The hull is built from a list of measured and predicted phases of these elements, in the same method. Most of those were relaxed by a learned potential and then loosely by DFT, which in a few left the potential's cell as it was.", "A label such as Mg1 counts that element's sites, in the structure's order.", "The formation energy is relative to hcp Mg, grey Sn and diamond Si.", "Our list of phases has no other structure of this formula, so none was compared.", "The relaxed crystal is itself among the listed phases, one from the Materials Project."], "caution": "Some of these results are doubtful; see the notes after them.", "values": {"formation_energy_eV_per_atom": -0.231, "energy_above_hull_meV_per_atom": 11, "cohesive_energy_eV_per_atom": 2.61, "band_gap_eV": 0.29, "gap_is_direct": false, "least_direct_gap_eV": 0.42, "density_g_per_cm3": 3.14, "volume_Å3_per_atom": 24.2, "magnetic_order": "none", "formation_energy_with_spin_orbit_eV_per_atom": -0.232, "band_gap_with_spin_orbit_eV": 0.2, "least_direct_gap_with_spin_orbit_eV": 0.42, "dimensions_of_bonding": 3, "is_polar": false, "nearest_neighbours_Å": {"Mg–Si": 2.76, "Mg–Sn": 2.9}, "neighbours": {"Mg1": "2 Si at 2.82 Å, 2 Sn at 2.91 Å and 6 Mg (1 at 3.14, 4 at 3.25 and 1 at 3.49 Å)", "Mg2": "1 Si at 2.76 Å, 3 Sn (2 at 2.90 and 1 at 2.92 Å) and 6 Mg at 3.22 to 3.44 Å", "Sn": "8 Mg (4 at 2.90, 2 at 2.91 and 2 at 2.92 Å) [cube]", "Si": "8 Mg (4 at 2.76 and 4 at 2.82 Å) [cube]"}, "lowest_mixture_of_other_formulas": [{"formula": "Mg2Sn", "space_group": "Fm-3m", "share_of_atoms": 0.667, "formation_energy_eV_per_atom": -0.26, "structure_is_from": "the Materials Project"}, {"formula": "Mg2Si", "space_group": "Fm-3m", "share_of_atoms": 0.333, "formation_energy_eV_per_atom": -0.204, "structure_is_from": "the Materials Project"}], "energy_above_that_mixture_meV_per_atom": 11}, "structure": {"cell": {"a": 4.684, "b": 6.629, "c": 14.027}, "sites": [["Mg", "4g", 0, 0.2629, 0], ["Mg", "8l", 0, 0.2428, 0.3399], ["Sn", "4i", 0, 0, 0.1662], ["Si", "2c", 0.5, 0.5, 0]], "relaxed_in": "r²SCAN", "before_relaxation": {"source": "a calculated one from the Materials Project", "space_group": "Immm", "cell": {"a": 4.723, "b": 6.669, "c": 14.114}, "sites": [["Mg", "4g", 0, 0.2641, 0], ["Mg", "8l", 0, 0.2425, 0.3394], ["Sn", "4i", 0, 0, 0.166], ["Si", "2c", 0.5, 0.5, 0]]}}, "notes_on_the_results": {"notes": ["With a gap as narrow as this crystal's, r²SCAN can put the wrong valley lowest, as it does in Ge.", "No moments survive from a start with parallel spins.", "The band gap is indirect, from Γ to the zone-boundary point k = (0, 0, 1). The least direct gap lies at a point near k = (0, 0, 0.78). Here k is in the reciprocal axes of the conventional cell.", "In r²SCAN, a gap as narrow as this crystal's is often half the real one, or less."]}, "run_times": {"relaxation_and_ground_state": ["r²SCAN single point, 5 runs (9 atoms): from 9 s (72 k-points, light settings) to 14 s (200 k-points) on 4 vCPUs (AMD EPYC), summing to 57 s.", "r²SCAN relaxation (9 atoms, 96 k-points, 4 steps): 14 s on 4 vCPUs (AMD EPYC).", "r²SCAN single point with band energies (9 atoms, 120 k-points, bands at 116 k-points): 9 s on 16 vCPUs (AMD EPYC).", "r²SCAN single point with band energies, 2 runs (9 atoms, 120 k-points): 10 s (bands at 7 k-points) and 15 s (bands at 31 k-points) on 4 vCPUs (AMD EPYC).", "r²SCAN+SOC single point with band energies (9 atoms, 72 k-points, bands at 11 k-points): 10 s on 16 vCPUs (AMD EPYC).", "Together these used 11 vCPU-minutes."]}}